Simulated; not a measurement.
{"formula": "Hf2RuIr", "space_group": "Cmcm", "property": "relaxed structure and formation energy", "method": {"name": "r²SCAN", "program": "dft", "known_error": "On alloys and other crystals with few anions or none in our tests, it missed measured formation enthalpies by 0.05 eV per atom and volumes by 1.5% on average. Its competing phases and elements may have used any of our builds. Put on one zero, their energies agreed within 0.13 meV per atom in nine of ten, but about one magnetic run in fifty ended in another state."}, "notes": ["A learned potential took the relaxation's first steps, and DFT finished it. No distortion of lower symmetry was looked for, except any that an order of spins or orbitals brings, so the crystal may be unstable against one.", "The values with spin–orbit coupling rest on a further run, with no atom moved. All the others leave it out.", "The hull is built from a list of measured and predicted phases of these elements, in the same method. Most of those were relaxed by a learned potential and then loosely by DFT, which in a few left the potential's cell as it was.", "In our tests the cohesive energies of 22 transition metals missed by 0.4 eV per atom on average, and a compound carries its elements' errors in proportion.", "The states at the Fermi level are averaged over about 0.1 eV.", "A label such as Hf1 counts that element's sites, in the structure's order.", "The formation energy is relative to hcp Hf, hcp Ru and fcc Ir."], "values": {"formation_energy_eV_per_atom": -0.908, "energy_above_hull_meV_per_atom": 51, "cohesive_energy_eV_per_atom": 7.44, "band_gap_eV": 0.0, "states_at_fermi_level_per_eV_per_atom": 0.47, "unenhanced_sommerfeld_coefficient_mJ_per_K2_per_mol_of_atoms": 1.11, "density_g_per_cm3": 15.45, "volume_Å3_per_atom": 17.47, "magnetic_order": "none", "formation_energy_with_spin_orbit_eV_per_atom": -0.911, "band_gap_with_spin_orbit_eV": 0.0, "states_at_fermi_level_with_spin_orbit_per_eV_per_atom": 0.47, "dimensions_of_bonding": 3, "is_polar": false, "nearest_neighbours_Å": {"Hf–Ir": 2.7, "Hf–Ru": 2.75}, "neighbours": {"Hf1": "2 Ir at 2.70 Å, 6 Ru (4 at 2.75 and 2 at 2.80 Å) and 6 Hf (2 at 3.19, 2 at 3.21 and 2 at 3.43 Å)", "Hf2": "5 Ir (1 at 2.72 and 4 at 2.78 Å), 2 Ru at 3.05 Å and 8 Hf (2 at 3.21, 2 at 3.43 and 4 at 3.57 Å)", "Ru": "8 Hf (4 at 2.75, 2 at 2.80 and 2 at 3.05 Å), 2 Ir at 3.10 Å and 4 Ru at 3.21 Å", "Ir": "7 Hf (2 at 2.70, 1 at 2.72 and 4 at 2.78 Å), 2 Ru at 3.10 Å and 2 Ir at 3.21 Å"}, "lowest_mixture_of_other_formulas": [{"formula": "HfIr", "space_group": "Cmcm", "share_of_atoms": 0.5, "formation_energy_eV_per_atom": -1.053, "structure_is_by_analogy": true}, {"formula": "HfRu", "space_group": "Pm-3m", "share_of_atoms": 0.5, "formation_energy_eV_per_atom": -0.864, "structure_is_from": "the Materials Project"}], "energy_above_that_mixture_meV_per_atom": 51}, "structure": {"cell": {"a": 3.206, "b": 19.562, "c": 4.457}, "sites": [["Hf", "4c", 0, 0.0582, 0.25], ["Hf", "4c", 0, 0.8083, 0.25], ["Ru", "4c", 0, 0.4409, 0.25], ["Ir", "4c", 0, 0.6695, 0.25]], "relaxed_in": "r²SCAN", "before_relaxation": {"source": "a calculated one from the Open Quantum Materials Database", "space_group": "Cmcm", "cell": {"a": 3.23, "b": 19.616, "c": 4.452}, "sites": [["Hf", "4c", 0, 0.0584, 0.25], ["Hf", "4c", 0, 0.8081, 0.25], ["Ru", "4c", 0, 0.4409, 0.25], ["Ir", "4c", 0, 0.6698, 0.25]]}}, "notes_on_the_results": {"notes": ["Another structure of this formula, one from the Materials Project in space group Fm-3m, lies 12 meV per atom above the crystal.", "No lower state came from starting with parallel or opposed spins."]}, "run_times": {"relaxation_and_ground_state": ["The learned potential PET-MAD, first guess at the structure, which DFT may not use (8 atoms): 15 s on 4 vCPUs (AMD EPYC).", "r²SCAN single point, 9 runs (8 atoms): from 17 s (320 k-points, light settings) to 46 s (336 k-points, spin-polarised, light settings) on 4 vCPUs (Intel Xeon), summing to 4.8 min.", "r²SCAN single point, 4 runs (16 atoms, spin-polarised, light settings): from 14 s (168 k-points) to 64 s (192 k-points) on 16 vCPUs, summing to 1.9 min.", "r²SCAN relaxation, 2 runs (8 atoms): 11 s (336 k-points, 7 steps) and 18 s (630 k-points, 5 steps) on 16 vCPUs.", "r²SCAN single point with band energies (8 atoms, 384 k-points, bands at 281 k-points): 16 s on 16 vCPUs (Intel Xeon).", "r²SCAN single point with density of states (8 atoms, 189 k-points, 1,512-point k-mesh for the density of states): 11 s on 16 vCPUs (Intel Xeon).", "r²SCAN+SOC single point with density of states (8 atoms, 189 k-points, 1,512-point k-mesh for the density of states): 56 s on 16 vCPUs (Intel Xeon).", "Together these used 81 vCPU-minutes."]}}